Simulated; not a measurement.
{"formula": "SrRhCu", "space_group": "C2/m", "property": "orbital make-up of the electronic states", "method": {"name": "r²SCAN, with Löwdin's projections of the states", "program": "our DFT code", "known_error": "In our tests on 61 crystals, our DFT code and VASP agreed within 0.05 eV on a centre and 1 point on a share nine times in ten, but another choice of orbitals often changes a share by 10 to 60% of itself, and typically moves a centre by 0.1 eV, or by 0.3 for an early metal's d and 0.7 for a metal's p."}, "notes": ["Our DFT code projects the states on free atoms' orbitals, made orthogonal by Löwdin's method, and our own script averages over energy, so counts and shares are approximate.", "A shell's centre is the mean energy of the middle 80% of its filled states, over all its element's atoms, and its marks are the means around their 10% and 90% points. Its count includes its share of the bonds, so a formally empty shell has one too.", "Energies are from the Fermi level, and states are counted down to −12 eV. A shell may have gaps between its marks, so its centre is a mean and needn't be a level. Weight in a distant band can pull a mark far out, and the centre too.", "Densities of states are of both spins, and are converged to about 5%, except beside narrow peaks and in dips. Those at the Fermi level are averaged over about 0.1 eV, so beside a steep edge they take in its tail.", "The rest of the states lies in shells that aren't named, such as most elements' outer s, or in no orbital, as between the atoms. Most metals' empty p shells aren't projected on, so their neighbours' counts and shares take in part of that weight.", "The empty d shell of Sr is projected on for the shares, and not for the counts.", "The d shell of Sr is wide enough to take in part of the neighbours' states, so its weight at the Fermi level can be too high."], "caution": "The crystal's structure or ground state is in some doubt; see the notes after the results.", "structure": {"cell": {"a": 11.027, "b": 4.16, "c": 6.011, "beta": 111.44}, "sites": [["Sr", "4i", 0.1092, 0, 0.3029], ["Rh", "4i", 0.3977, 0, 0.3068], ["Cu", "4i", 0.2134, 0, 0.8883]], "relaxed_in": "r²SCAN", "starting_structure": "a calculated one from the Alexandria database"}, "values": {"filled_shells": {"Rh 4d": {"electrons_per_atom": 8.8, "centre_eV": -1.79, "lower_mark_eV": -3.5, "upper_mark_eV": -0.5}, "Cu 3d": {"electrons_per_atom": 9.8, "centre_eV": -2.78, "lower_mark_eV": -3.7, "upper_mark_eV": -1.5}}, "states_at_the_fermi_level_per_eV_per_atom": 0.56, "mean_states_per_eV_per_atom_in_ranges_from_the_fermi_level": {"−1.5 to 0 eV": 1.3, "−0.3 to 0 eV": 0.73, "0 to 0.3 eV": 0.44, "0 to 1.5 eV": 0.44}, "shares_at_the_fermi_level_percent": {"Rh 4d": 57, "Cu 3d": 15, "Sr 4d": 10, "the rest": 18}, "states_at_the_fermi_level_per_eV_per_atom_of_its_element": {"Sr 4d": 0.17, "Rh 4d": 0.95, "Cu 3d": 0.25}}, "ground_state": {"method": "r²SCAN", "program": "our DFT code", "energy_above_hull_meV_per_atom": 59, "magnetic_order": "ferromagnetic", "kind_of_order_is_decided_in_this_method": false}, "notes_on_the_results": {"notes": ["Within 1.5 eV of the Fermi level the density of states, per eV and atom and averaged over about 0.1 eV, is highest (2.15) at −1.05 eV. Within 1.5 eV of the Fermi level it is lowest (0.28) at +0.60 eV.", "The remaining notes are on the crystal's structure and ground state.", "Another structure of this formula, one from Alexandria in space group Imma, lies 44 meV per atom below the crystal.", "The magnetic order is undecided, since the lowest states are too close to rank with confidence. DFT often gives a metal weak moments that the real one lacks, so this one's may not be real."]}, "run_times": {"this_property": ["Our DFT code, r²SCAN single point with density of states, 2 runs (6 atoms, 567 k-points, 3,468-point k-mesh for the density of states, spin-polarised): 74 to 90 s each on 16 vCPUs (AMD EPYC).", "Of these, the runs added for the analysis of the shells (methods run: r²SCAN) used 24 vCPU-minutes.", "Of these, the runs added for the analysis of the Fermi level (methods run: r²SCAN) used 20 vCPU-minutes.", "A calculation may also rest on runs that weren't added for it."]}}